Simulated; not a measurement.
{"material": "amorphous SiO₂/largely crystalline HfO₂ with an oxide layer of 50% Ag and 50% Sr, at 10.9×10¹⁴ cations/cm²", "family": "thinner and thicker dipole layers between amorphous silica and largely crystalline hafnia", "design": {"dopant": "Ag", "codopant": "Sr", "share": 50, "cations": 12}, "added_cations_1e14_per_cm2": {"Ag": 5.44, "Sr": 5.44}, "method": "Learned potentials made this structure. NEP89 quenched the two films, and PET-MAD relaxed them, and then, with every mass set to 25 u, melted the middle of the stack at 5000 K, held it at 3200 K for 4.5 ps, cooled it to 1400 K in 9 ps and then to 100 K, and relaxed it. r²SCAN at 500 eV (PAW, Γ point, dipole correction) then relaxed it for up to 12 steps, towards 0.12 eV/Å. Atoms tagged 0 stayed where the potentials put them, and those tagged 2 moved as one body. The undoped stacks' and crystalline oxides' values were calculated beforehand in the DFT code, with the same PAW files. A threshold shift is the vacuum step of a blank, which is the same stack with a layer of HfO₂, less this stack's. The blank's layer has as many cations as this one. What HSE06 adds to the blank is taken from a blank with eight. No cell was tested for whether bonds still join the silica to the hafnia.", "check_against_measurements": "At this dose the method failed its check. With La, Al and Y, mean shifts from the blank were 0.37 V off, where predicting no shift gives 0.29, though the three came out in the measured order. From the stack with no layer, which wasn't the check's zero, they were 0.20 V off. The measured values were interpolated or scaled from other doses, and the other elements and quantities are unchecked at this one. No measured shift was compared for Ag. Measured with Sr alone, in other stacks: the most negative of five caps of unknown dose (Kirsch et al., Applied Physics Letters, 2008), whose shifts were 0.25 to 0.6 V in size (Sivasubramani et al., VLSI Symposium 2007).", "limits": "There is no silicon channel, gate metal or fixed charge, and the layer was put at the interface by hand. The potentials have no explicit long-range electrostatics. PET-MAD's energies favour large dipoles more than r²SCAN's do, so it probably exaggerates differences between layers. The slab's free faces can set its gap. The melt's height is fixed by an assumed volume for each oxide, which the added thickness mostly repeats.", "note": "This is one small glass. Its step scatters from glass to glass by 0.6 to 1.2 V, depending on the layer, so only the mean of many is a prediction. A state's shares are as the DFT code divides it among the atoms, and another division would give other shares.", "zero_of_the_shifts": "The blank only adds HfO₂ to HfO₂, which should shift nothing, yet its vacuum step lies 0.41 ± 0.05 V from that of the stack with no layer, for an unknown cause. So the zero of these shifts is unsure by about that much, and those from the blank were mostly more negative than the measured ones.", "threshold_shift_of_all_cells_V": {"mean": -1.502, "standard_error": 0.084, "cells": 121, "mean_from_the_stack_with_no_layer": -1.075}, "r2SCAN": {"vacuum_step_hafnia_less_silica_eV": 0.51, "slab_gap_eV": 2.37, "highest_filled_state_shares": {"O": 0.44, "Si": 0.01, "Hf": 0.02, "Sr": 0.01, "Ag": 0.52}, "lowest_empty_state_shares": {"O": 0.54, "Si": 0.1, "Hf": 0.01, "Sr": 0.06, "Ag": 0.29}, "threshold_shift_V": -2.074, "largest_force_left_eV_per_angstrom": 0.118, "dopants": {"Ag": {"effective_coordination_number": 3.58, "oxygen_bond_angstrom": 2.331, "share_of_its_oxygens_on_Si": 0.6, "share_of_its_oxygens_on_Hf": 0.5}, "Sr": {"effective_coordination_number": 5.12, "oxygen_bond_angstrom": 2.504, "share_of_its_oxygens_on_Si": 0.73, "share_of_its_oxygens_on_Hf": 0.42}}, "Si_O_Si_bridges": 39, "oxygens_on_one_Si": 18, "O_O_bonds": 0}, "structure_from_the_learned_potentials": {"cell_angstrom": [10.5, 10.5, 30.0], "elements": "O O O O O O Si O O O O O Si Si O O Si O O Si O O Si Si O O O Si O Si Si O O O O O Si O O O Si O O Si Si Si O Si Si Si Si Si O O Si Si O O O O O Si O O Si O O O O O O O Hf O Hf Hf O Hf Hf Hf O Hf O O O O O O O Hf Hf O Hf Hf O O O O Hf O O O Hf O O O O Hf O O O O O Hf O O O Hf Hf Hf O Hf O O O Hf Hf O O O O O O O O O O Hf Hf O O O Hf O O Sr O O Ag O Ag Ag O Ag O Sr Ag Ag Sr O Sr Sr O Sr O", "tags": "110111010000111101000011111101010110011010100010111110011111100110000001211121212222122121212111212211212112111221112111122221221122122221211122111111111111111111111", "positions_angstrom": [[6.641, 6.539, 11.539], [2.773, 9.577, 9.957], [5.738, 10.232, 6.255], [3.452, 5.99, 15.482], [2.312, 7.861, 13.926], [4.371, 1.078, 10.726], [6.43, 6.566, 7.483], [1.551, 3.157, 11.92], [1.25, 0.537, 7.368], [0.655, 1.933, 5.248], [3.642, 8.702, 6.693], [6.142, 5.999, 9.005], [3.695, 4.657, 16.486], [3.496, 8.179, 10.318], [10.052, 1.349, 9.084], [6.173, 1.801, 15.145], [0.728, 7.141, 7.884], [2.22, 1.732, 9.456], [9.621, 7.134, 5.337], [8.644, 1.46, 8.222], [10.139, 5.967, 7.641], [3.02, 0.403, 5.575], [3.155, 6.475, 13.943], [9.807, 4.743, 15.143], [8.567, 9.504, 17.826], [8.352, 4.855, 10.184], [6.431, 8.636, 13.185], [1.066, 4.515, 12.587], [0.461, 9.756, 5.142], [5.644, 7.569, 12.337], [0.999, 1.764, 8.404], [2.556, 7.182, 11.179], [2.16, 6.698, 7.232], [0.701, 7.354, 9.498], [6.246, 3.958, 10.734], [4.944, 6.432, 6.769], [1.363, 0.512, 5.751], [7.71, 2.465, 9.072], [0.068, 9.167, 14.546], [7.773, 0.113, 7.996], [3.411, 0.546, 9.6], [8.379, 9.39, 5.826], [4.589, 6.667, 13.192], [7.14, 9.61, 6.883], [4.124, 10.233, 6.632], [3.674, 7.267, 7.404], [3.914, 3.254, 15.675], [10.28, 2.947, 6.232], [0.928, 7.078, 11.074], [7.786, 8.039, 17.548], [1.162, 8.975, 13.396], [7.812, 3.278, 10.465], [0.12, 4.077, 13.831], [0.056, 8.493, 7.288], [9.87, 8.713, 5.836], [5.161, 2.927, 14.589], [6.028, 4.293, 14.626], [0.319, 8.141, 12.148], [2.421, 5.227, 13.205], [7.142, 8.243, 16.073], [10.095, 2.085, 18.788], [9.252, 5.818, 6.285], [8.962, 2.128, 6.77], [4.784, 8.461, 11.251], [6.85, 5.47, 10.354], [9.746, 4.379, 5.641], [3.961, 7.389, 8.999], [6.796, 8.162, 7.546], [7.65, 5.815, 6.69], [4.055, 0.388, 8.126], [0.745, 3.134, 7.548], [1.75, 10.338, 12.783], [5.248, 6.772, 23.328], [8.629, 7.22, 21.031], [5.421, 0.565, 19.472], [8.986, 5.884, 19.414], [5.247, 2.888, 24.801], [6.759, 8.334, 20.741], [3.497, 4.184, 24.431], [3.234, 0.602, 16.975], [1.748, 2.888, 24.803], [6.999, 9.435, 24.428], [10.498, 0.405, 23.042], [6.997, 2.934, 22.846], [5.289, 6.908, 21.138], [5.25, 8.14, 24.799], [5.247, 0.08, 24.853], [8.825, 4.407, 20.998], [3.496, 2.933, 22.846], [0.6, 3.553, 17.362], [3.498, 9.434, 24.428], [0.024, 4.519, 19.115], [6.995, 4.184, 24.431], [10.34, 3.072, 20.66], [7.202, 10.17, 20.168], [1.569, 1.938, 16.684], [3.498, 0.406, 23.039], [7.026, 1.98, 19.018], [8.746, 6.77, 23.329], [0.001, 8.185, 22.842], [3.719, 7.126, 18.973], [8.76, 1.832, 21.104], [10.498, 9.432, 24.43], [1.683, 2.244, 21.113], [3.499, 5.657, 23.042], [8.608, 6.641, 17.525], [5.316, 1.74, 21.203], [1.747, 6.77, 23.326], [0.425, 5.354, 16.122], [2.162, 9.538, 17.348], [0.004, 7.243, 19.145], [8.748, 8.139, 24.8], [8.747, 0.081, 24.858], [7.09, 3.299, 20.682], [7.107, 4.837, 19.177], [3.709, 1.701, 19.067], [10.499, 2.932, 22.849], [8.751, 0.539, 19.257], [0.262, 8.292, 20.75], [3.598, 2.956, 20.688], [9.868, 10.006, 20.398], [5.249, 1.521, 23.328], [3.499, 8.183, 22.844], [1.747, 5.33, 24.854], [5.247, 5.33, 24.855], [4.965, 5.571, 19.405], [1.748, 1.52, 23.33], [8.749, 2.889, 24.804], [6.779, 7.737, 18.828], [5.345, 4.201, 20.922], [8.744, 5.33, 24.857], [6.996, 5.656, 23.041], [1.771, 6.935, 21.299], [7.001, 8.185, 22.843], [1.747, 8.139, 24.798], [7.0, 0.408, 23.041], [1.749, 0.08, 24.856], [3.398, 8.068, 20.671], [10.497, 4.184, 24.433], [3.533, 0.401, 15.095], [4.916, 9.426, 20.56], [1.947, 9.331, 20.345], [8.75, 1.522, 23.332], [10.495, 5.656, 23.043], [0.444, 5.607, 11.544], [1.743, 7.086, 17.439], [5.073, 0.005, 17.626], [8.482, 2.465, 11.638], [7.749, 3.636, 13.363], [2.382, 4.516, 17.361], [6.243, 6.338, 15.444], [1.362, 0.584, 19.152], [5.002, 4.957, 17.398], [0.026, 1.274, 11.677], [8.64, 5.633, 14.551], [3.849, 3.372, 11.153], [0.063, 9.863, 16.767], [6.485, 10.29, 15.784], [8.598, 7.94, 14.025], [3.26, 4.607, 19.765], [1.937, 1.895, 14.197], [4.747, 0.098, 13.017], [4.379, 2.526, 13.242], [7.059, 3.489, 16.95], [9.399, 3.446, 16.108]]}, "structure_after_r2SCAN": {"cell_angstrom": [10.5, 10.5, 30.0], "elements": "O O O O O O Si O O O O O Si Si O O Si O O Si O O Si Si O O O Si O Si Si O O O O O Si O O O Si O O Si Si Si O Si Si Si Si Si O O Si Si O O O O O Si O O Si O O O O O O O Hf O Hf Hf O Hf Hf Hf O Hf O O O O O O O Hf Hf O Hf Hf O O O O Hf O O O Hf O O O O Hf O O O O O Hf O O O Hf Hf Hf O Hf O O O Hf Hf O O O O O O O O O O Hf Hf O O O Hf O O Sr O O Ag O Ag Ag O Ag O Sr Ag Ag Sr O Sr Sr O Sr O", "tags": "110111010000111101000011111101010110011010100010111110011111100110000001211121212222122121212111212211212112111221112111122221221122122221211122111111111111111111111", "positions_angstrom": [[6.707, 6.611, 11.502], [2.8, 9.597, 9.959], [5.738, 10.232, 6.255], [3.558, 6.34, 15.538], [2.506, 8.18, 13.852], [4.385, 1.117, 10.726], [6.43, 6.566, 7.483], [1.703, 3.399, 11.995], [1.25, 0.537, 7.368], [0.655, 1.933, 5.248], [3.642, 8.702, 6.693], [6.142, 5.999, 9.005], [3.792, 4.974, 16.509], [3.554, 8.214, 10.316], [10.055, 1.334, 9.063], [6.251, 2.159, 15.474], [0.728, 7.141, 7.884], [2.213, 1.736, 9.454], [9.621, 7.134, 5.337], [8.644, 1.46, 8.222], [10.139, 5.967, 7.641], [3.02, 0.403, 5.575], [3.252, 6.738, 13.981], [9.923, 5.0, 15.196], [8.613, 9.834, 17.883], [8.418, 4.94, 10.081], [6.525, 8.756, 13.134], [1.148, 4.729, 12.671], [0.461, 9.756, 5.142], [5.745, 7.672, 12.307], [0.999, 1.764, 8.404], [2.621, 7.214, 11.168], [2.16, 6.698, 7.232], [0.728, 7.378, 9.494], [6.372, 4.006, 10.77], [4.944, 6.432, 6.769], [1.363, 0.512, 5.751], [7.753, 2.482, 9.1], [0.19, 9.401, 14.516], [7.773, 0.113, 7.996], [3.422, 0.574, 9.612], [8.379, 9.39, 5.826], [4.673, 6.813, 13.179], [7.14, 9.61, 6.883], [4.124, 10.233, 6.632], [3.674, 7.267, 7.404], [3.972, 3.638, 15.588], [10.28, 2.947, 6.232], [0.991, 7.209, 11.089], [7.842, 8.357, 17.629], [1.27, 9.218, 13.361], [7.939, 3.366, 10.451], [0.198, 4.248, 13.899], [0.056, 8.493, 7.288], [9.87, 8.713, 5.836], [5.299, 3.172, 14.654], [6.16, 4.541, 14.53], [0.479, 8.383, 12.089], [2.435, 5.499, 13.337], [7.13, 8.528, 16.174], [10.183, 2.444, 18.864], [9.252, 5.818, 6.285], [8.962, 2.128, 6.77], [4.867, 8.518, 11.192], [6.917, 5.525, 10.343], [9.746, 4.379, 5.641], [3.961, 7.389, 8.999], [6.796, 8.162, 7.546], [7.65, 5.815, 6.69], [4.055, 0.388, 8.126], [0.745, 3.134, 7.548], [1.877, 10.6, 12.781], [5.356, 7.165, 23.414], [8.741, 7.58, 21.131], [5.522, 0.912, 19.575], [9.083, 6.248, 19.504], [5.355, 3.281, 24.887], [6.867, 8.69, 20.843], [3.606, 4.577, 24.517], [3.315, 0.791, 17.09], [1.856, 3.281, 24.889], [7.107, 9.828, 24.515], [10.606, 0.798, 23.129], [7.106, 3.327, 22.933], [5.395, 7.266, 21.222], [5.358, 8.533, 24.885], [5.356, 0.473, 24.939], [8.927, 4.779, 21.072], [3.604, 3.326, 22.932], [0.705, 3.844, 17.44], [3.606, 9.827, 24.515], [0.126, 4.879, 19.166], [7.104, 4.577, 24.517], [10.437, 3.443, 20.739], [7.316, 10.51, 20.249], [1.687, 2.216, 16.796], [3.606, 0.799, 23.125], [7.118, 2.318, 19.096], [8.854, 7.163, 23.415], [0.109, 8.578, 22.928], [3.857, 7.488, 19.057], [8.862, 2.199, 21.178], [10.606, 9.825, 24.516], [1.785, 2.641, 21.193], [3.607, 6.05, 23.128], [8.706, 6.984, 17.579], [5.434, 2.12, 21.286], [1.855, 7.163, 23.413], [0.55, 5.632, 16.146], [2.209, 9.745, 17.365], [0.083, 7.605, 19.239], [8.856, 8.532, 24.886], [8.855, 0.474, 24.944], [7.186, 3.656, 20.771], [7.209, 5.176, 19.248], [3.817, 2.038, 19.16], [10.607, 3.325, 22.935], [8.837, 0.889, 19.324], [0.368, 8.664, 20.837], [3.709, 3.322, 20.764], [9.987, 10.375, 20.442], [5.357, 1.914, 23.414], [3.607, 8.576, 22.93], [1.856, 5.723, 24.94], [5.355, 5.723, 24.942], [5.09, 5.926, 19.465], [1.856, 1.913, 23.416], [8.857, 3.282, 24.89], [6.89, 8.035, 18.94], [5.451, 4.578, 21.002], [8.852, 5.723, 24.943], [7.104, 6.049, 23.127], [1.883, 7.314, 21.376], [7.109, 8.578, 22.929], [1.855, 8.531, 24.884], [7.108, 0.801, 23.127], [1.857, 0.472, 24.942], [3.518, 8.433, 20.759], [10.605, 4.577, 24.519], [3.62, 0.645, 15.205], [5.035, 9.794, 20.696], [2.063, 9.691, 20.413], [8.858, 1.914, 23.418], [10.604, 6.049, 23.129], [0.451, 5.788, 11.64], [1.846, 7.323, 17.608], [5.123, 0.215, 17.782], [8.701, 2.658, 11.632], [7.904, 3.886, 13.349], [2.496, 4.798, 17.401], [6.341, 6.563, 15.471], [1.482, 0.962, 19.246], [5.101, 5.261, 17.426], [0.182, 1.459, 11.777], [8.773, 5.896, 14.574], [3.99, 3.408, 11.238], [0.117, 10.083, 16.874], [6.524, 10.596, 15.868], [8.645, 8.245, 14.213], [3.386, 4.953, 19.796], [2.05, 2.166, 14.334], [4.61, 0.111, 13.089], [4.607, 2.586, 13.312], [7.2, 3.839, 17.061], [9.509, 3.731, 16.187]]}, "run_times": ["melt and quench of 2 cells with the learned potential PET-MAD, 64 runs (165 atoms): 2,866 to 7,043 s each on 4 vCPUs (AMD EPYC, Intel Xeon).", "r²SCAN relaxation, 124 runs (165 atoms): 115 to 1,288 s each on 16 vCPUs (AMD EPYC, Intel Xeon).", "HSE06 single point, 4 runs (165 atoms): 513 to 999 s each on 16 vCPUs (AMD EPYC, Intel Xeon)."]}